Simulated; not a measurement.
{"formula": "Na5HgF8", "space_group": "I-4", "property": "band gap", "method": {"name": "HSE06, without phonons or spin–orbit coupling, but for the values that name the coupling", "program": "dft", "known_error": "We have no test on such magnets, and in our tests on 44 magnetic insulators of 3d metals HSE06 missed the measured gap by 0.7 eV on average."}, "notes": ["Whether the gap is direct is judged in the zone of the magnetic cell, which is twice as large as the crystal's primitive cell and folds its bands.", "That is with the moments along c, and is only an estimate, since a magnet's band edges may be other states in the two methods.", "The remaining notes are on the crystal's structure and ground state.", "r²SCAN can choose the wrong magnetic order, or give one to a crystal that really has none."], "structure": {"cell": {"a": 6.896, "c": 7.048}, "sites": [["Na", "2a", 0, 0, 0], ["Na", "8g", 0.1225, 0.2686, 0.6234], ["Hg", "2c", 0, 0.5, 0.25], ["F", "8g", 0.045, 0.199, 0.3023], ["F", "8g", 0.0808, 0.3161, 0.9417]], "relaxed_in": "r²SCAN", "starting_structure": "a calculated one from the Alexandria database"}, "values": {"band_gap_eV": 1.71, "gap_type": "indirect", "least_direct_gap_eV": 1.76, "band_gap_with_spin_orbit_eV": 1.72, "sizes_of_the_largest_moments_within_atomic_spheres_μB": {"Hg": 0.34, "F": 0.17}}, "ground_state": {"method": "r²SCAN", "program": "dft", "energy_above_hull_meV_per_atom": 46, "band_gap_eV": 0.58, "band_gap_with_spin_orbit_eV": 0.58, "magnetic_order": "antiferromagnetic"}, "notes_on_the_results": {"notes": ["The gap with spin–orbit coupling is HSE06's, plus the 0.01 eV that the coupling adds to the gap in r²SCAN on this structure."]}, "run_times": {"this_property": ["HSE06 single point with band energies (28 atoms, 30 k-points, bands at 6 k-points, spin-polarised): 3.5 min on 16 vCPUs (Intel Xeon)."]}}